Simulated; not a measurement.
{"formula": "Hf3Zr2Si4", "space_group": "P2_1/c", "property": "orbital make-up of the electronic states", "method": {"name": "r²SCAN, with Löwdin's projections of the states", "program": "our DFT code", "known_error": "In our tests on 61 crystals, our DFT code and VASP agreed within 0.05 eV on a centre and 1 point on a share nine times in ten, but another choice of orbitals often changes a share by 10 to 60% of itself, and typically moves a centre by 0.1 eV, or by 0.3 for an early metal's d and 0.7 for a metal's p."}, "notes": ["Our DFT code projects the states on free atoms' orbitals, made orthogonal by Löwdin's method, and our own script averages over energy, so counts and shares are approximate.", "A shell's centre is the mean energy of the middle 80% of its filled states, over all its element's atoms, and its marks are the means around their 10% and 90% points. Its count includes its share of the bonds, so a formally empty shell has one too.", "Energies are from the Fermi level, and states are counted down to −17 eV. A shell may have gaps between its marks, so its centre is a mean and needn't be a level. Weight in a distant band can pull a mark far out, and the centre too.", "Densities of states are of both spins, and are converged to about 5%, except beside narrow peaks and in dips. Those at the Fermi level are averaged over about 0.1 eV, so beside a steep edge they take in its tail.", "The rest of the states lies in shells that aren't named, such as most elements' outer s, or in no orbital, as between the atoms. Most metals' empty p shells aren't projected on, so their neighbours' counts and shares take in part of that weight.", "These states are calculated without spin–orbit coupling, which would split Hf 5d."], "structure": {"cell": {"a": 7.054, "b": 7.065, "c": 6.84, "beta": 108.41}, "sites": [["Hf", "2a", 0, 0, 0], ["Hf", "4e", 0.252, 0.1804, 0.7539], ["Zr", "4e", 0.3074, 0.6744, 0.9306], ["Si", "4e", 0.0134, 0.6243, 0.1284], ["Si", "4e", 0.4214, 0.0286, 0.1395]], "relaxed_in": "r²SCAN", "starting_structure": "a calculated one from the Alexandria database"}, "values": {"filled_shells": {"Hf 5d": {"electrons_per_atom": 3.3, "centre_eV": -2.2, "lower_mark_eV": -6.5, "upper_mark_eV": -0.3}, "Zr 4d": {"electrons_per_atom": 3.1, "centre_eV": -1.92, "lower_mark_eV": -5.7, "upper_mark_eV": -0.3}, "Si 3p": {"electrons_per_atom": 2.9, "centre_eV": -3.1, "lower_mark_eV": -6.0, "upper_mark_eV": -1.4}}, "states_at_the_fermi_level_per_eV_per_atom": 0.49, "mean_states_per_eV_per_atom_in_ranges_from_the_fermi_level": {"−1.5 to 0 eV": 0.62, "−0.3 to 0 eV": 0.62, "0 to 0.3 eV": 0.38, "0 to 1.5 eV": 0.32}, "shares_at_the_fermi_level_percent": {"Hf 5d": 48, "Zr 4d": 35, "Si 3p": 9, "the rest": 7}, "states_at_the_fermi_level_per_eV_per_atom_of_its_element": {"Hf 5d": 0.7, "Zr 4d": 0.76, "Si 3p": 0.1}}, "ground_state": {"method": "r²SCAN", "program": "our DFT code", "energy_above_hull_meV_per_atom": 0, "magnetic_order": "none"}, "notes_on_the_results": {"notes": ["Within 1.5 eV of the Fermi level the density of states, per eV and atom and averaged over about 0.1 eV, is highest (0.85) at −0.85 eV. It stays above half of that from −1.23 to +0.08 eV. Within 1.5 eV of the Fermi level it is lowest (0.16) at +0.75 eV."]}, "run_times": {"this_property": ["Our DFT code, r²SCAN single point with density of states (18 atoms, 180 k-points, 10×10×10 k-mesh for the density of states): 91 s on 16 vCPUs (AMD EPYC)."]}}